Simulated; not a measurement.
{"formula": "KInF3", "space_group": "C2/m", "property": "Bader charges", "method": {"name": "r²SCAN, with Bader's analysis of the density", "program": "our DFT code", "known_error": "In our tests on over 100 crystals, our DFT code's and VASP's mean charges of an element differed by 0.01 e in the median, and by about 0.3 e at most, in perchlorates, where our DFT code's match a calculation with all the electrons."}, "notes": ["A Bader charge is not an oxidation state: in a salt it's usually smaller, and in an alloy it also counts how the atoms share the space.", "Our own script averages the atoms' charges, and gives any maximum of the density on a bond between two like atoms of a non-metal or metalloid to those atoms.", "The remaining notes are on the crystal's structure and ground state.", "The gap of a halide in r²SCAN is typically 25 to 35% too narrow, by our tests."], "values": {"mean_charges_e": {"K": 0.9, "In": 1.52, "F": -0.81}, "mean_basin_volumes_Å3": {"K": 20.1, "In": 16.4, "F": 16.3}}, "structure": {"cell": {"a": 15.802, "b": 4.309, "c": 5.461, "beta": 96.04}, "sites": [["K", "4i", 0.1603, 0, 0.2985], ["In", "4i", 0.449, 0, 0.283], ["F", "4i", 0.0713, 0, 0.7805], ["F", "4i", 0.3226, 0, 0.373], ["F", "4i", 0.4183, 0, 0.9027]], "relaxed_in": "r²SCAN", "starting_structure": "a calculated one from the Alexandria database"}, "ground_state": {"method": "r²SCAN", "program": "our DFT code", "energy_above_hull_meV_per_atom": 23, "magnetic_order": "none"}, "notes_on_the_results": {"notes": ["The basins leave out 7% of the cell, where the density is under 0.001 electrons per bohr³."]}, "run_times": {"this_property": ["Our DFT code, r²SCAN single point with Bader charges (10 atoms, 216 k-points): 10 s on 4 vCPUs (AMD EPYC)."]}}